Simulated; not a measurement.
{"material": "Pm-3m ScPd₃(111) on P2₁/c MoO₂(010)", "family": "joints between two conductors", "design": {"substrate": "MoO2", "film": "ScPd3", "fit": 1}, "method": "One abrupt interface between two stoichiometric slabs in vacuum, at 0 K, with the film strained to the substrate. Indices are on the axes of each space group's standard setting. Each crystal was relaxed beforehand in r²SCAN+rVV10 in VASP. The learned potential PET-MAD ranked its faces and endings, and with D3 chose the arrangement, and but for magnetic metals and some other magnets set the film's thinning and inner displacements and each slab's far face, which DFT holds as they are. r²SCAN+rVV10 in our DFT code (PAW, 480 eV, dipole correction) relaxed up to 6 Å on each side of the interface, and the same atoms of each slab alone, for up to three pairs of endings. The values are those of the pair with the highest work of separation less the cost of its two cuts, which is the potential's less what the bare slabs gain in DFT.", "check_against_measurements": {"summary": "The works were compared with published values for 30 pairs. The 6 pairs of solid elements, whose values rest on estimated surface energies, were 0.27 J/m² off (root mean square), but the 24 of a metal on a carbide, nitride or boride, mostly measured as liquid drops and then raised by 28% (the median by which the solid metals' calculated surface energies exceed their liquids' measured surface tensions), were 1.3 J/m² too high on average, and their differences hardly beat predicting none (1.15 against 1.26 J/m²). The work functions of 41 faces, nearly all of elements, were 0.31 eV off, and 0.11 eV too low on average. Works between other compounds, and the distance, are unchecked. About a fifth of the library was added after this comparison: most of its magnets, ordered alloys and semimetals, every crystal of over 24 atoms, and those with Pr, Nd or a noble gas.", "properties": {"work of separation": {"bar": "missed, with an error in a change of 1.18 J/m², against a bar of 0.45 and 1.44 for predicting no change", "least_change_taken_as_resolved": "1.45 J/m²"}, "contact potential": {"bar": "missed, with an error in a change of 0.41 eV, against a bar of 0.30 and 0.82 for predicting no change", "least_change_taken_as_resolved": "0.45 eV"}}}, "warnings": ["MoO₂ is taken to have no magnetic order, and so has no spin here, whether or not r²SCAN would give it a moment.", "Nothing tests how far the two crystals would react in time, or whether this interface could be grown. Other faces, endings or oxygen contents can give very different values."], "substrate": {"formula": "MoO2", "space_group": "P2_1/c", "lattice_lengths_A": [5.534, 4.865, 5.636], "face": "(010)", "cells_in_the_ending": 1, "outer_planes_before_relaxing": "O₂, Mo₂ at 1.1 Å, O₂ at 2.1 Å, O₂ at 2.5 Å", "on_the_relaxed_bare_face": "each element's outermost atom lies at a depth of 0.0 Å for O and 1.3 Å for Mo", "bare_work_function_eV": 6.14}, "film": {"formula": "ScPd3", "space_group": "Pm-3m", "lattice_lengths_A": [3.966, 3.966, 3.966], "face": "(111)", "cells_in_the_ending": 1, "outer_planes_before_relaxing": "ScPd₃, ScPd₃ at 2.3 Å", "on_the_relaxed_bare_face": "each element's outermost atom lies at a depth of 0.0 Å for Pd and 0.1 Å for Sc", "note": "The lattice lengths are the unstrained crystal's, and the bare levels the strained film's.", "bare_work_function_eV": 4.52}, "fit": "1 cell of ScPd₃(111) on 1 of MoO₂(010), with [1-10] along [100], in 27.0 Å² and 54 atoms; the film is strained by +0.5% and −1.6% in the plane and +0.6% along its normal", "values": {"work_of_separation_J_per_m2": 2.2, "shortest_distance_across_A": 2.09, "contact_potential_eV": -1.62}, "standard_errors": {}, "definitions": {"work_of_separation_J_per_m2": "The energy to part the interface into two relaxed slabs, with the film still strained.", "shortest_distance_across_A": "The shortest distance between an atom of the substrate and one of the film.", "contact_potential_eV": "The film's work function less the substrate's, on the bare faces that join."}, "search": ["the learned potential PET-MAD, with D3's dispersion, relaxed 32 placings, and has a work of separation of 1.87 J/m² for this one", "MoO₂ ends, before relaxing and in one cell of its face, in O₂, Mo₂ at 1.1 Å, O₂ at 2.1 Å, O₂ at 2.5 Å", "ScPd₃ ends, before relaxing and in one cell of its face, in ScPd₃, ScPd₃ at 2.3 Å"], "other_endings": [], "bonding": "shortest distance across 2.09 Å (Sc–O, the film's atom first); contacts within 1.17 times their covalent radii and 0.7 Å of both atoms' shortest: Sc–O 7.4 per nm² at 2.09–2.10 Å, Pd–O 7.4 per nm² at 2.20–2.26 Å, Pd–Mo 7.4 per nm² at 2.80–2.87 Å", "structure": {"cell_A": [[5.534, 0.0, 0.0], [-2.699, 4.871, 0.0], [0.0, 0.0, 38.4]], "symbols": "O O Mo Mo O O O O Mo Mo O O O O Mo Mo O O O O Mo Mo O O O O Mo Mo O O Sc Pd Pd Pd Sc Pd Pd Pd Sc Pd Pd Pd Sc Pd Pd Pd Sc Pd Pd Pd Sc Pd Pd Pd", "substrate_atoms": 30, "positions_from_the_learned_potential_A": [[0.16, 0.01, 6.71], [-0.85, 2.7, 7.01], [4.91, 1.09, 8.06], [-1.97, 3.77, 8.16], [3.24, 1.94, 8.92], [1.83, 4.24, 8.99], [0.45, 1.83, 9.38], [-0.8, 4.43, 9.45], [2.06, 1.38, 10.48], [0.75, 3.48, 10.54], [3.64, 0.44, 11.42], [2.39, 3.04, 11.53], [0.96, 0.59, 11.84], [-0.49, 2.87, 11.92], [4.86, 1.04, 12.88], [-2.03, 3.83, 12.95], [3.31, 1.98, 13.85], [1.84, 4.26, 13.93], [0.43, 1.82, 14.3], [-0.82, 4.42, 14.41], [2.09, 1.4, 15.29], [0.76, 3.48, 15.37], [3.7, 0.46, 16.25], [2.45, 3.09, 16.32], [1.03, 0.65, 16.8], [-0.42, 2.9, 16.92], [4.84, 1.02, 17.71], [-2.06, 3.82, 17.77], [3.23, 1.94, 18.6], [1.62, 4.14, 18.62], [-1.09, 4.22, 31.62], [0.24, 1.77, 31.69], [3.04, 1.77, 31.68], [1.68, 4.24, 31.69], [4.4, 0.96, 29.44], [3.05, 3.4, 29.42], [0.29, 3.39, 29.42], [1.64, 0.96, 29.42], [1.67, 2.57, 27.13], [3.02, 0.13, 27.13], [0.26, 0.13, 27.13], [-1.09, 2.57, 27.13], [-1.07, 4.19, 24.83], [0.28, 1.76, 24.83], [3.05, 1.76, 24.83], [1.7, 4.19, 24.83], [4.43, 0.96, 22.61], [3.05, 3.39, 22.5], [0.3, 3.33, 22.57], [1.67, 0.95, 22.55], [1.77, 2.55, 19.93], [3.13, 0.11, 20.46], [0.44, 0.21, 20.25], [-0.95, 2.6, 20.27]], "relaxed_positions_A": [[0.16, 0.01, 6.71], [-0.85, 2.7, 7.01], [4.91, 1.09, 8.06], [-1.97, 3.77, 8.16], [3.24, 1.94, 8.92], [1.83, 4.24, 8.99], [0.45, 1.83, 9.38], [-0.8, 4.43, 9.45], [2.06, 1.38, 10.48], [0.75, 3.48, 10.54], [3.64, 0.44, 11.42], [2.39, 3.04, 11.53], [0.96, 0.59, 11.84], [-0.49, 2.87, 11.92], [4.86, 1.04, 12.88], [-2.03, 3.83, 12.95], [3.31, 1.98, 13.85], [1.84, 4.26, 13.94], [0.43, 1.82, 14.3], [-0.82, 4.42, 14.41], [2.09, 1.4, 15.3], [0.76, 3.48, 15.38], [3.68, 0.47, 16.26], [2.46, 3.09, 16.3], [1.03, 0.66, 16.81], [-0.42, 2.89, 16.9], [4.85, 1.01, 17.71], [-2.08, 3.83, 17.76], [3.23, 1.97, 18.59], [1.59, 4.08, 18.58], [-1.0, 4.22, 31.58], [0.33, 1.77, 31.65], [3.12, 1.78, 31.64], [1.76, 4.24, 31.65], [4.49, 0.96, 29.4], [3.14, 3.4, 29.38], [0.38, 3.4, 29.38], [1.72, 0.96, 29.38], [1.76, 2.57, 27.09], [3.11, 0.14, 27.09], [0.34, 0.14, 27.09], [-1.01, 2.57, 27.09], [-0.99, 4.2, 24.79], [0.36, 1.76, 24.79], [3.13, 1.76, 24.79], [1.78, 4.2, 24.79], [4.51, 0.94, 22.58], [3.13, 3.38, 22.46], [0.37, 3.33, 22.49], [1.77, 0.94, 22.5], [1.81, 2.57, 20.01], [3.21, 0.11, 20.36], [0.47, 0.26, 20.23], [-0.95, 2.63, 20.2]], "largest_force_eV_per_A": 0.043}, "run_times": ["structure search with the learned potential PET-MAD and D3 (54 atoms): 162 s on 16 vCPUs (AMD EPYC).", "r²SCAN+rVV10 relaxation of a slab in our DFT code, 3 runs (24 to 54 atoms): 29 to 119 s each on 16 vCPUs (AMD EPYC, Intel Xeon).", "r²SCAN+rVV10 single point of a slab in our DFT code, 3 runs (24 to 54 atoms): 29 to 102 s each on 16 vCPUs (AMD EPYC, Intel Xeon)."]}